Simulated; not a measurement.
{"formula": "InGa2As3", "space_group": "Cc", "property": "point defect", "of": {"defect": "Co on Ga's site", "site": ["Ga", "4a", 0.4992, 0.246, -0.0006]}, "method": {"name": "HSE06 supercell at one k-point, with the atoms held where r²SCAN+rVV10 left them after a search in PBEsol, and corrected for its size", "program": "VASP 6.6.1, with our DFT code for the band gap and the permittivities, and pydefect 0.10.1 for the correction", "known_error": "Twelve levels of V to Ni in five semiconductors, none an oxide or halide, lay 0.2 eV too near the valence band on average and up to 0.75."}, "notes": ["Charges from +2 to −4 were calculated, in a supercell of 48 atoms whose images lie 10.8 Å apart. There, at one mean-value k-point, away from Γ, VASP relaxed 38 defect structures with PBEsol, and then, with r²SCAN+rVV10, the best at each charge that the defect held. A relaxation stops, often at its first step in the second functional, once it is predicted to gain under 4 meV more in the first or 8 meV in the second, and that gain is counted. One that runs out of steps may have up to 50 meV left. The size correction (after Kumagai and Oba) uses a static permittivity of 14.3 to 14.4 by axis. Of two sites it is on the one that is lowest at a charge of 0, by 0.01 eV in PBEsol. Its other charges were started only there, and on another site its levels may differ.", "VASP then ran HSE06 on five of the defect's structures and on the perfect cell, with the atoms held. Those are the states that were stable in r²SCAN or might become so, with any other spin that lay lowest in PBEsol but that neither of the two could hold, and the hybrid hasn't tested any other charge. The valence-band top is the perfect cell's highest level, moved by r²SCAN's step from its k-point to the true top, and the gap of 1.0 eV is HSE06's by our DFT code.", "Where Co has a partly filled d or f shell, its levels are less sure, since its structures and spins come from semilocal functionals, and a hybrid too can misplace such a shell.", "An electron that might trap itself beside it wasn't sought. Only the nearest neighbours are listed, so longer bonds may be left out."], "caution": "Some of these results are doubtful; see the notes after them.", "structure": {"cell": {"a": 7.085, "b": 12.295, "c": 7.073, "beta": 109.27}, "sites": [["In", "4a", 0, 0.086, 0], ["Ga", "4a", 0.0003, 0.417, -0.0001], ["Ga", "4a", 0.4992, 0.246, -0.0006], ["As", "4a", 0.364, 0.4071, 0.1102], ["As", "4a", 0.3675, 0.2399, 0.6302], ["As", "4a", 0.3918, 0.0817, 0.1321]], "relaxed_in": "r²SCAN+rVV10", "starting_structure": "a calculated one from the Alexandria database"}, "values": {"host_band_gap_eV": 1.01, "stable_charges": [0, -1], "further_charges_may_be_stable": true, "transition_levels": [{"charges": "0/-1", "above_valence_band_eV": null, "below_conduction_band_eV": null}]}, "ground_state": {"method": "r²SCAN+rVV10", "program": "our DFT code", "energy_above_hull_meV_per_atom": 11, "magnetic_order": "none"}, "notes_on_the_results": {"notes": ["As the Fermi level rises through the gap, the defect's charge goes from 0 to −1. (0/−1) isn't settled: at a charge of 0, a further hole may well be held like the one before it, but this method can't show by how much. It isn't known whether the defect can turn positive.", "Counting from the valence-band top, the study from r²SCAN+rVV10's energies, in the same gap, has (0/−1) at 0.22 eV.", "At a charge of −1, with three unpaired electrons and 90% of the atoms' spin on one Co, it has 4 As at 2.36 Å, where Ga had 4 As at 2.44 to 2.47 Å.", "In HSE06 some of the charge is in a band at a charge of +1 and 0, so those are left out.", "These further numbers aren't settled. A state at a charge of 0 isn't counted, since some of the charge is in a band. If it is counted, then by HSE06's own states, at +2, +1, 0, −1 and −2, (0/−1) lies 0.22 eV above the valence-band top. The energy of so spread a hole depends on the cell. At its one k-point, the perfect crystal's highest filled level lies 0.11 eV below the valence-band top, and the hole gains up to 0.11 eV by exchange with itself.", "The remaining notes are on the crystal's structure and ground state.", "At its size, the gap in r²SCAN+rVV10 is typically 20 to 40% too narrow, by our tests, and can be under half the real one."]}, "run_times": {"this_property": ["Our DFT code, r²SCAN single point, 2 runs (12 atoms): 11 s (36 k-points) and 29 s (135 k-points) on 4 vCPUs (AMD EPYC).", "Our DFT code, r²SCAN single point with band energies (12 atoms, 100 k-points, bands at 150 k-points): 32 s on 16 vCPUs (AMD EPYC).", "Our DFT code, r²SCAN single point with band energies, 2 runs (12 atoms): 19 s (4×4×4 k-mesh, bands at 4 k-points) and 25 s (100 k-points, bands at 5 k-points) on 4 vCPUs (AMD EPYC).", "Our DFT code, HSE06 single point with band energies (12 atoms, 4×4×4 k-mesh, bands at 2 k-points): 3.1 min on 16 vCPUs (AMD EPYC).", "Our DFT code, r²SCAN DFPT Γ-point phonons, permittivity and Born charges with their ground state (12 atoms, 135 k-points, further k-points of its own for the field's response): 3.8 min on 16 vCPUs (AMD EPYC).", "pydefect, finite-size charge corrections, 46 runs: 1 to 3 s each on 4 vCPUs (AMD EPYC), summing to 1.8 min.", "Its runs, timed or not, include those on the perfect crystal, and the semilocal search for the defect's structures."]}}